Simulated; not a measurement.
{"formula": "Ba6Ge25", "space_group": "P4_132", "property": "cell", "units": {"volume": "Å³ per atom", "a": "Å"}, "notes": ["A calculated cell leaves out zero-point and thermal expansion, unless its method names them.", "The starting structure is a measured one from the Crystallography Open Database, with 124 atoms in the primitive cell.", "A method without structure_from relaxed the crystal itself. Its time sums all of its runs on this crystal, with any search of magnetic orders. A method with structure_from starts from that ground state, whose runs its time leaves out, and so does one with relaxed_again_from, which then relaxes the crystal by its own method. Runs on elements and free atoms, which many crystals share, are mostly left out too. Machines differ, so like runs' times can differ severalfold. K-points are counted before symmetry."], "calculated": {"the local density approximation": [{"method": "LDA", "program": "our DFT code", "values": {"volume": 23.79, "a": 14.341}, "vCPU_hours": 6.1, "longest_run": "Our DFT code, LDA single point with band energies (124 atoms, 3×3×3 k-mesh, bands at 26 k-points): 14 min on 16 vCPUs (Intel Xeon)"}], "GGAs": [{"method": "AM05", "program": "VASP 6.6.1", "values": {"volume": 24.75, "a": 14.531}}, {"method": "BLYP", "program": "our DFT code", "values": {"volume": 28.56, "a": 15.243}, "vCPU_hours": 5.2, "longest_run": "Our DFT code, BLYP relaxation (124 atoms, 3×3×3 k-mesh, 8 steps): 10 min on 16 vCPUs (Intel Xeon)"}, {"method": "PBE", "program": "our DFT code", "values": {"volume": 26.09, "a": 14.79}, "vCPU_hours": 6.8, "longest_run": "Our DFT code, PBE single point with band energies (124 atoms, 3×3×3 k-mesh, bands at 26 k-points): 15 min on 16 vCPUs (Intel Xeon)"}, {"method": "PBEsol", "program": "our DFT code", "values": {"volume": 24.56, "a": 14.495}, "vCPU_hours": 3.3, "longest_run": "Our DFT code, PBEsol single point with band energies (124 atoms, 3×3×3 k-mesh, bands at 26 k-points): 6.9 min on 16 vCPUs (AMD EPYC)"}, {"method": "revPBE", "program": "our DFT code", "values": {"volume": 26.86, "a": 14.934}, "vCPU_hours": 7.2, "longest_run": "Our DFT code, revPBE single point with band energies (124 atoms, 3×3×3 k-mesh, bands at 26 k-points): 14 min on 16 vCPUs (Intel Xeon)"}, {"method": "RPBE", "program": "our DFT code", "values": {"volume": 27.16, "a": 14.99}, "vCPU_hours": 6.7, "longest_run": "Our DFT code, RPBE single point with band energies (124 atoms, 3×3×3 k-mesh, bands at 26 k-points): 16 min on 16 vCPUs (Intel Xeon)"}], "GGAs with dispersion forces": [{"method": "PBE+D3", "program": "our DFT code", "values": {"volume": 24.91, "a": 14.564}, "vCPU_hours": 4.4, "longest_run": "Our DFT code, PBE+D3 single point with band energies (124 atoms, 3×3×3 k-mesh, bands at 26 k-points): 9.3 min on 16 vCPUs (Intel Xeon)"}, {"method": "revPBE+D3", "program": "our DFT code", "values": {"volume": 24.62, "a": 14.507}, "vCPU_hours": 4.4, "longest_run": "Our DFT code, revPBE+D3 single point with band energies (124 atoms, 3×3×3 k-mesh, bands at 26 k-points): 6.5 min on 16 vCPUs (AMD EPYC)"}], "meta-GGAs": [{"method": "r²SCAN", "program": "our DFT code", "values": {"volume": 25.34, "a": 14.646}, "vCPU_hours": 7.2, "longest_run": "Our DFT code, r²SCAN single point with band energies (124 atoms, 3×3×3 k-mesh, bands at 26 k-points): 11 min on 16 vCPUs (Intel Xeon)"}, {"method": "r²SCAN+D3", "program": "our DFT code", "values": {"volume": 24.81, "a": 14.543}, "vCPU_hours": 4.8, "longest_run": "Our DFT code, r²SCAN+D3 single point with band energies (124 atoms, 3×3×3 k-mesh, bands at 26 k-points): 8.0 min on 16 vCPUs (AMD EPYC)"}, {"method": "r²SCAN+D4", "program": "our DFT code", "values": {"volume": 25.12, "a": 14.604}, "vCPU_hours": 7.7, "longest_run": "Our DFT code, r²SCAN+D4 single point with band energies (124 atoms, 3×3×3 k-mesh, bands at 26 k-points): 20 min on 16 vCPUs (Intel Xeon)"}, {"method": "r²SCAN+rVV10", "program": "our DFT code", "values": {"volume": 24.87, "a": 14.555}, "vCPU_hours": 7.6, "longest_run": "Our DFT code, r²SCAN+rVV10 single point with band energies (124 atoms, 3×3×3 k-mesh, bands at 26 k-points): 15 min on 16 vCPUs (Intel Xeon)"}], "hybrid functionals": [{"method": "B3LYP", "program": "our DFT code", "values": {"volume": 27.56, "a": 15.062}, "vCPU_hours": 37, "longest_run": "Our DFT code, B3LYP relaxation (124 atoms, 4 k-points, 10 steps): 29 min on 32 vCPUs (Intel Xeon)"}, {"method": "HSE06", "program": "our DFT code", "values": {"volume": 25.33, "a": 14.644}, "vCPU_hours": 240, "longest_run": "Our DFT code, HSE06 single point with band energies (124 atoms, 4 k-points, bands at 3 k-points): 5.4 h on 32 vCPUs (AMD EPYC)"}, {"method": "HSE06+D3", "program": "our DFT code", "values": {"volume": 23.88, "a": 14.36}, "vCPU_hours": 219, "longest_run": "Our DFT code, HSE06+D3 relaxation (124 atoms, 4 k-points, 4 steps): 3.4 h on 32 vCPUs (Intel Xeon)"}, {"method": "HSEsol", "program": "our DFT code", "values": {"volume": 24.42, "a": 14.468}, "vCPU_hours": 60, "longest_run": "Our DFT code, HSEsol relaxation (124 atoms, 4 k-points, 4 steps): 1.7 h on 32 vCPUs (AMD EPYC)"}, {"method": "PBE0", "program": "our DFT code", "values": {"volume": 25.24, "a": 14.627}, "vCPU_hours": 29, "longest_run": "Our DFT code, PBE0 relaxation (124 atoms, 4 k-points, 4 steps): 16 min on 32 vCPUs (AMD EPYC)"}, {"method": "r²SCAN0", "program": "our DFT code", "values": {"volume": 24.91, "a": 14.564}, "vCPU_hours": 27, "longest_run": "Our DFT code, r²SCAN0 single point with band energies (124 atoms, 4 k-points, bands at 3 k-points): 17 min on 32 vCPUs (AMD EPYC)"}, {"method": "r²SCANh", "program": "our DFT code", "values": {"volume": 25.21, "a": 14.621}, "vCPU_hours": 27, "longest_run": "Our DFT code, r²SCANh relaxation (124 atoms, 4 k-points, 4 steps): 16 min on 32 vCPUs (Intel Xeon)"}]}, "without_a_value": [{"methods": ["BEEF-vdW in VASP", "vdW-DF2 in VASP", "rev-vdW-DF2 in VASP", "optB86b-vdW in VASP", "optB88-vdW in VASP", "vdW-DF-cx in VASP", "vdW-DF3-opt2 in VASP", "rVV10 in VASP", "LAK in VASP", "r²SCAN in VASP", "SCAN in VASP", "revTPSS in VASP"], "why": "It gave no result. It was stopped before it finished."}, {"methods": ["MS2 in VASP"], "why": "It gave no result. VASP ran short of memory."}, {"methods": ["OFR2 in VASP"], "why": "Our set-up doesn't run it."}]}